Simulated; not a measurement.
{"formula": "Ba3In2P4", "space_group": "C2/c", "property": "point defect", "of": {"defect": "P vacancy", "site": ["P", "8f", 0.1581, 0.0854, 0.568]}, "method": {"name": "HSE06 supercell at one k-point, with the atoms held where r²SCAN+rVV10 left them after a search in PBEsol, and corrected for its size", "program": "VASP 6.6.1, with our DFT code for the band gap and the permittivities, and pydefect 0.10.1 for the correction", "known_error": "Seven anion vacancies' levels were 0.5 eV from measured ones on average."}, "notes": ["Charges from +3 to −1 were calculated, in a supercell of 54 atoms whose images lie 10.9 Å apart. There, at one mean-value k-point, away from Γ, VASP relaxed twelve defect structures with PBEsol, and then, with r²SCAN+rVV10, the best at each charge that the defect held. A relaxation stops, often at its first step in the second functional, once it is predicted to gain under 4 meV more in the first or 8 meV in the second, and that gain is counted. One that runs out of steps may have up to 50 meV left. The size correction (after Kumagai and Oba) uses a static permittivity of 16 to 21 by axis. Of two sites it is on the one that is lowest at a charge of +3, by 0.25 eV in PBEsol. Its other charges were started only there, and on another site its levels may differ.", "The remaining notes are on the crystal's structure and ground state.", "The gap in r²SCAN+rVV10 is typically 20 to 30% too narrow, by our tests."], "caution": "Some of these results are doubtful; see the notes after them.", "structure": {"cell": {"a": 14.012, "b": 10.871, "c": 7.07, "beta": 90.14}, "sites": [["Ba", "4e", 0, 0.0989, 0.25], ["Ba", "8f", 0.1225, 0.3705, 0.5438], ["In", "8f", 0.2037, 0.1224, 0.9158], ["P", "8f", 0.1162, 0.3253, 0.027], ["P", "8f", 0.1581, 0.0854, 0.568]], "relaxed_in": "r²SCAN+rVV10", "starting_structure": "a calculated one from the Materials Project"}, "values": {"host_band_gap_eV": 1.82, "stable_charges": [3, 1, 0, -1], "further_charges_may_be_stable": true, "transition_levels": [{"charges": "+3/+1", "above_valence_band_eV": 0.12, "below_conduction_band_eV": 1.7}, {"charges": "+1/0", "above_valence_band_eV": 1.05, "below_conduction_band_eV": 0.77}, {"charges": "0/-1", "above_valence_band_eV": 1.09, "below_conduction_band_eV": 0.73}]}, "ground_state": {"method": "r²SCAN+rVV10", "program": "our DFT code", "energy_above_hull_meV_per_atom": 0, "magnetic_order": "none"}, "notes_on_the_results": {"notes": ["VASP then ran HSE06 on five of the defect's structures and on the perfect cell, with the atoms held. Those are the states that were stable in r²SCAN or might become so, and the hybrid hasn't tested any other charge. The valence-band top is the perfect cell's highest level, moved by r²SCAN's step from its k-point to the true top, and the gap of 1.8 eV is HSE06's by our DFT code.", "As the Fermi level rises through the gap, the defect's charge goes from +3 to +1, then 0, then −1. (+3/+1) lies 0.12 eV above the valence-band top and 1.70 eV below the conduction-band bottom. It takes more than one electron at once, but there the charge +2 lies 0.01 eV higher, so near that a negative U isn't shown. (+1/0) lies 1.05 eV above the valence-band top and 0.77 eV below the conduction-band bottom. (0/−1) lies 1.09 eV above the valence-band top and 0.73 eV below the conduction-band bottom.", "Counting from the valence-band top, the study from r²SCAN+rVV10's energies, in the same gap, has (+3/+2) at 0.02 eV; (+2/+1) at 0.05 eV; (+1/0) at 0.94 eV; (0/−1) at 1.05 eV.", "At a charge of +3, its 2 nearest In (at first 2.58 Å away) move about 0.45 Å outwards. At a charge of +1, its 2 nearest In (at first 2.58 Å away) move about 0.3 Å inwards. At a charge of 0, with one unpaired electron and 45% of the atoms' spin on two In, its 2 nearest In (at first 2.58 Å away) move about 0.3 Å inwards. At a charge of −1, its 2 nearest In (at first 2.58 Å away) move about 0.3 Å inwards.", "That near the valence-band top, and at so high a charge, (+3/+1) may not lie in the gap at all, given the error of the correction for the cell's size.", "The charge 0 is stable by only 0.02 eV, which is within this method's error, so it may not be stable at all.", "The remaining notes are on the crystal's structure and ground state.", "Learned potentials relaxed some other structures of this formula and put them higher, and DFT didn't calculate them, so one may still be lower."]}, "run_times": {"this_property": ["Our DFT code, r²SCAN single point (18 atoms, 24 k-points): 9 s on 4 vCPUs (AMD EPYC).", "Our DFT code, r²SCAN single point (18 atoms, 90 k-points): 9 s on 16 vCPUs (AMD EPYC).", "Our DFT code, r²SCAN single point with band energies, 3 runs (18 atoms, 24 k-points): from 9 s (bands at 15 k-points) to 17 s (bands at 58 k-points) on 16 vCPUs (AMD EPYC), summing to 36 s.", "Our DFT code, HSE06 single point with band energies (18 atoms, 30 k-points, bands at 3 k-points): 4.6 min on 32 vCPUs (AMD EPYC).", "Our DFT code, r²SCAN single point with band energies (18 atoms, 36 k-points, bands at 4 k-points): 23 s on 4 vCPUs (AMD EPYC).", "Our DFT code, r²SCAN DFPT Γ-point phonons, permittivity and Born charges with their ground state (18 atoms, 30 k-points, further k-points of its own for the field's response): 2.4 min on 16 vCPUs (AMD EPYC).", "pydefect, finite-size charge corrections, 17 runs: 2 to 4 s each on 4 vCPUs, summing to 48 s.", "Its runs, timed or not, include those on the perfect crystal, and the semilocal search for the defect's structures."]}}